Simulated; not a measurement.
{"formula": "Cs3Cd2SnCl9", "space_group": "P-3m1", "property": "spin–orbit splittings at the band edges", "method": {"name": "r²SCAN with spin–orbit coupling", "program": "dft", "known_error": "In our tests on 11 semiconductors with no atom heavier than tellurium, r²SCAN's split-off energies were typically 5% under the measured ones (in Carrier and Wei, arXiv:cond-mat/0403409), while its gaps are usually too narrow, and its spin splittings have had only one test against measurement (Sakano et al., arXiv:1205.3005)."}, "notes": ["The bands, and so the gap, were made self-consistent with spin–orbit coupling, with no atom moved.", "The crystal has an inversion, which with time reversal keeps every level twofold, so no band's spins are split.", "The remaining notes are on the crystal's structure and ground state.", "The gap of a halide in r²SCAN+rVV10 is typically 25 to 35% too narrow, by our tests."], "structure": {"cell": {"a": 7.512, "c": 9.222}, "sites": [["Cs", "1a", 0, 0, 0], ["Cs", "2d", "1/3", "2/3", 0.331], ["Cd", "2d", "1/3", "2/3", 0.8415], ["Sn", "1b", 0, 0, 0.5], ["Cl", "3e", 0.5, 0, 0], ["Cl", "6i", 0.1717, 0.8283, 0.6747]], "relaxed_in": "r²SCAN+rVV10", "starting_structure": "a calculated one from the Alexandria database"}, "values": {"r²SCAN_gap_without_the_coupling_eV": 1.78, "r²SCAN_gap_with_the_coupling_eV": 1.77, "valence_top_at": "H", "conduction_bottom_at": "A", "valence_spin_splitting_meV": 0, "valence_spin_splitting_coefficient_α_eV_Å": 0, "conduction_spin_splitting_meV": 0, "conduction_spin_splitting_coefficient_α_eV_Å": 0}, "ground_state": {"method": "r²SCAN+rVV10", "program": "dft", "energy_above_hull_meV_per_atom": 6, "magnetic_order": "none"}, "notes_on_the_results": {"notes": ["Without the coupling, neither edge is a threefold level that lies clear of the other bands, so no split-off energy is given."]}, "run_times": {"this_property": ["r²SCAN single point, 2 runs (15 atoms): 7 s (18 k-points) and 13 s (100 k-points) on 4 vCPUs (Intel Xeon).", "r²SCAN single point with band energies, 2 runs (15 atoms, 18 k-points): 15 s (bands at 12 k-points) and 25 s (bands at 25 k-points) on 4 vCPUs (Intel Xeon).", "r²SCAN+SOC single point with band energies (15 atoms, 18 k-points, with a search for the band edges over many further k-points): 16 s on 16 vCPUs (Intel Xeon).", "Together these used 8.3 vCPU-minutes."]}}